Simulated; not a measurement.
{"formula": "V6O7F5", "space_group": "P1", "property": "magnetic ordering temperature, exchange couplings and magnons", "method": {"name": "r²SCAN+U (U = 1 eV on V) fit to collinear orders' energies, with a classical Monte Carlo", "program": "The DFT code and UppASD 6.0.2", "known_error": "On oxides and fluorides with a U it was mostly too low, and came within a quarter of the measured ordering temperature for 7 of 9 in our first test but only 1 of 11 in a second, where it gave 0.1 to 2 times the measured one, and it was far too high for a ferromagnetic iodide."}, "notes": ["The Curie–Weiss temperature is much rougher than an ordering temperature, and can have the wrong sign where couplings compete.", "A coupling's neighbours are the number of such pairs that an atom of its first site has, on average.", "With a U the couplings and magnons may still be too strong. Classical spins order too low, which can hide that in the temperature.", "An element's sites are numbered as they come in the structure.", "The remaining notes are on the crystal's structure and ground state.", "In our tests on oxides, the gap in r²SCAN with a U missed measured ones by 0.5 eV on average, and was about as often too wide as too narrow.", "r²SCAN+U can choose the wrong magnetic order, or give one to a crystal that really has none."], "caution": "Some of these results are doubtful; see the notes after them.", "values": {"curie_temperature_K": 181, "mean_field_temperature_K": 282, "curie_weiss_temperature_K": 249, "model_keeps_the_order": true, "magnon_bandwidth_meV": 201, "spin_wave_stiffness_meV_Å2": 111, "exchange_stiffness_pJ_per_m": 2.5, "mean_spins_with_what_they_induce_μB": {"V1": 2.0, "V2": 2.0, "V3": 2.0, "V4": 1.0, "V5": 2.0, "V6": 2.0}, "chief_couplings": [{"pair": "V1–V3", "distance_Å": 2.99, "neighbours": 1, "J_meV": 17.1}, {"pair": "V4–V5", "distance_Å": 3.03, "neighbours": 1, "J_meV": 5.6}, {"pair": "V5–V6", "distance_Å": 3.04, "neighbours": 1, "J_meV": 4.6}, {"pair": "V2–V3", "distance_Å": 3.06, "neighbours": 1, "J_meV": 4.0}, {"pair": "V1–V2", "distance_Å": 3.07, "neighbours": 1, "J_meV": 12.4}, {"pair": "V4–V6", "distance_Å": 3.09, "neighbours": 1, "J_meV": 6.9}, {"pair": "V1–V6", "distance_Å": 3.33, "neighbours": 1, "J_meV": 14.5}, {"pair": "V1–V6", "distance_Å": 3.61, "neighbours": 1, "J_meV": -2.5}, {"pair": "V1–V6", "distance_Å": 3.68, "neighbours": 1, "J_meV": -2.7}, {"pair": "V3–V4", "distance_Å": 3.35, "neighbours": 1, "J_meV": 23.0}, {"pair": "V3–V4", "distance_Å": 3.35, "neighbours": 1, "J_meV": 15.8}, {"pair": "V2–V4", "distance_Å": 3.48, "neighbours": 1, "J_meV": 12.0}, {"pair": "V2–V4", "distance_Å": 3.73, "neighbours": 1, "J_meV": 1.6}, {"pair": "V1–V5", "distance_Å": 3.48, "neighbours": 1, "J_meV": 10.5}, {"pair": "V3–V5", "distance_Å": 3.5, "neighbours": 1, "J_meV": 13.1}, {"pair": "V1–V4", "distance_Å": 3.52, "neighbours": 1, "J_meV": 19.4}, {"pair": "V3–V6", "distance_Å": 3.52, "neighbours": 1, "J_meV": 9.2}, {"pair": "V3–V6", "distance_Å": 3.54, "neighbours": 1, "J_meV": 6.3}, {"pair": "V2–V6", "distance_Å": 3.52, "neighbours": 1, "J_meV": 9.4}, {"pair": "V2–V6", "distance_Å": 3.68, "neighbours": 1, "J_meV": 2.7}, {"pair": "V2–V5", "distance_Å": 3.55, "neighbours": 1, "J_meV": 10.5}, {"pair": "V2–V5", "distance_Å": 3.57, "neighbours": 1, "J_meV": 8.7}, {"pair": "V2–V5", "distance_Å": 3.59, "neighbours": 1, "J_meV": 8.8}]}, "structure": {"cell": {"a": 4.606, "b": 5.555, "c": 7.618, "alpha": 86, "beta": 89.38, "gamma": 89.14}, "sites": [["V", "1a", 0, 0, 0], ["V", "1a", 0.0125, 0.6447, 0.3278], ["V", "1a", 0.0542, 0.3204, 0.6691], ["V", "1a", 0.4595, 0.816, 0.6606], ["V", "1a", 0.5258, 0.1555, 0.3341], ["V", "1a", 0.5489, 0.4748, 0.9943], ["O", "1a", 0.2111, 0.3509, 0.4362], ["O", "1a", 0.2342, 0.0099, 0.7741], ["O", "1a", 0.3263, 0.848, 0.4384], ["O", "1a", 0.3289, 0.5261, 0.7664], ["O", "1a", 0.7134, 0.4455, 0.2274], ["O", "1a", 0.8268, 0.944, 0.2258], ["O", "1a", 0.8316, 0.2798, 0.8933], ["F", "1a", 0.2258, 0.6882, 0.0878], ["F", "1a", 0.321, 0.1884, 0.0985], ["F", "1a", 0.7271, 0.7806, 0.8865], ["F", "1a", 0.7241, 0.1099, 0.5721], ["F", "1a", 0.8141, 0.6227, 0.5717]], "relaxed_in": "r²SCAN+U (U = 1 eV on V)", "starting_structure": "a calculated one from the Materials Project"}, "ground_state": {"method": "r²SCAN+U", "program": "dft", "energy_above_hull_meV_per_atom": 34, "magnetic_order": "ferromagnetic"}, "notes_on_the_results": {"notes": ["The couplings are from the energies of collinear orders, with the relaxed crystal held. 55 runs were made, in cells of up to 36 atoms, of which 9 are left out, for moments that changed their sizes or directions. The k-meshes have 48 to 96 points.", "They are fitted to E = −Σ J e·e over pairs of unit vectors, so a positive J favours parallel spins. There are 30 couplings, out to 4.0 Å, which take in those of longer bonds. Of the couplings, 7 are too small to tell from none, and taken as none. The fit misses the energies by 0.73 meV per spin, where those energies span 51 meV per spin. So large a misfit could hide weak couplings that matter, so the results are rough.", "All of one atom's couplings add up to: V1 +68.7, V2 +70.0, V3 +88.6, V4 +84.2, V5 +61.7, V6 +48.4 meV.", "In the model this order is stable against every small turn, so no spiral, canting or other order lies lower.", "The magnons are from linear spin-wave theory without anisotropy. Their stiffness is the geometric mean of three principal values that run from 60 to 170 meV Å².", "With the same couplings, quantum spins that all had one S would have mean-field and Curie–Weiss temperatures (S + 1)/S times as large as these classical ones. But the model's moments differ in size, and if the real spins do too, no such factor holds.", "The remaining notes are on the crystal's structure and ground state.", "Another structure of this formula, one from the Materials Project in space group Pm, lies 8 meV per atom below the crystal."]}, "run_times": {"this_property": ["r²SCAN+U single point, 55 runs (spin-polarised): from 16 s (18 atoms, 96 k-points) to 1.7 min (36 atoms, 60 k-points) on 16 vCPUs, summing to 48 min.", "UppASD, classical Heisenberg Monte Carlo temperature scan with the model's ground state and spin waves (6 spins and 23 couplings per cell, supercells of some thousands of spins): 21 s on 16 vCPUs (AMD EPYC).", "Together these used 13 vCPU-hours."]}}